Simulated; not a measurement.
{"formula": "Pt3Sn2Ge2", "space_group": "C2/m", "property": "electric field gradients and quadrupole couplings", "method": {"name": "r²SCAN", "program": "dft", "known_error": "These runs use's own PAW data, which differ from the ground state's."}, "notes": ["The gradients are for atoms at rest. Vzz is the tensor's principal value of largest size. A coupling is the size of eQVzz/h, for the isotope's tabulated quadrupole moment Q (Stone, IAEA, INDC(NDS)-0833, 2021). A site's number counts its element's sites in the structure's order.", "Spin–orbit coupling is left out, which can move the gradients at and beside Pt and Sn. In our tests it moved some heavy elements' by next to nothing, and Bi's in Bi₂Se₃ by over half."], "caution": "Some of these results are doubtful; see the notes after them.", "structure": {"cell": {"a": 13.795, "b": 3.747, "c": 5.804, "beta": 112.52}, "sites": [["Pt", "2a", 0, 0, 0], ["Pt", "4i", 0.2352, 0, 0.7952], ["Sn", "4i", 0.4241, 0, 0.2329], ["Ge", "4i", 0.1761, 0, 0.3335]], "relaxed_in": "r²SCAN", "starting_structure": "a calculated one from the Alexandria database"}, "values": {"sites": {"Pt1": {"Vzz_1e21_V_per_m2": -20.8, "asymmetry": 0.38, "Vzz_axis": "at 22° to its shortest bond (to Ge)"}, "Pt2": {"Vzz_1e21_V_per_m2": -14.9, "asymmetry": 0.75, "Vzz_axis": "towards a neighbouring Ge"}, "Sn": {"Vzz_1e21_V_per_m2": -5.23, "asymmetry": 0.01}, "Ge": {"Vzz_1e21_V_per_m2": -6.14, "asymmetry": 0.42, "isotope": "73Ge", "quadrupole_coupling_size_MHz": 29.1, "highest_NQR_line_MHz": 4.78}}}, "ground_state": {"method": "r²SCAN", "program": "dft", "energy_above_hull_meV_per_atom": 91, "magnetic_order": "none"}, "notes_on_the_results": {"notes": ["By Löwdin's projections in the DFT code, Pt1's d orbitals hold 9.03 electrons, and dxy + dx²−y² − (dxz + dyz)/2 − dz² is +0.07, with z along the axis of Vzz; Pt2's d orbitals hold 8.99 electrons, and dxy + dx²−y² − (dxz + dyz)/2 − dz² is +0.05, with z along the axis of Vzz. These counts move charge from anions to cations, so they compare only between sites with like neighbours, and to about 0.03 electron. A positive imbalance makes Vzz more positive, but uneven p orbitals, which aren't counted, often outweigh it.", "The gradient at Pt1 and Pt2 is what is left of large parts that cancel.", "At Sn and Ge, a coarser mesh of k-points may change the gradient by up to a quarter, or by 0.04 × 10²¹ V/m² where it is small.", "We haven't compared a gradient at Pt1 and Pt2 with measurement, so the known error doesn't cover it."]}, "run_times": {"this_property": ["r²SCAN single point with electric field gradients (7 atoms, 3,000 k-points): 79 s on 16 vCPUs (Intel Xeon).", "r²SCAN single point with electric field gradients on a coarser k-mesh as a check (7 atoms, 1,617 k-points): 59 s on 4 vCPUs (Intel Xeon).", "r²SCAN single point (7 atoms, 648 k-points): 12 s on 16 vCPUs (Intel Xeon).", "Together these used 28 vCPU-minutes."]}}